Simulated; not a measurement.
{"formula": "Mg2ZnRuO6", "space_group": "R3", "property": "relaxed structure and formation energy", "method": {"name": "r²SCAN", "program": "dft", "known_error": "On oxides and halides in our tests, it missed measured formation enthalpies by 0.07 eV per atom and volumes by 1% on average. Its competing phases and elements may have used any of our builds. Put on one zero, their energies agreed within 0.13 meV per atom in nine of ten, but about one magnetic run in fifty ended in another state."}, "notes": ["A learned potential took the relaxation's first steps, and DFT finished it. No distortion of lower symmetry was looked for, except any that an order of spins or orbitals brings, so the crystal may be unstable against one.", "The hull is built from a list of measured and predicted phases of these elements, in the same method. Most of those were relaxed by a learned potential and then loosely by DFT, which in a few left the potential's cell as it was.", "In our tests the cohesive energies of 22 transition metals missed by 0.4 eV per atom on average, and a compound carries its elements' errors in proportion.", "A label such as Mg1 counts that element's sites, in the structure's order.", "The formation energy is relative to hcp Mg, hcp Zn, hcp Ru and O₂ molecules.", "Our list of phases has no other structure of this formula, so none was compared.", "Without a U, r²SCAN can turn an insulating oxide or halide with moments into a metal.", "The calculation leaves out spin–orbit coupling, which is strong on Ru, and can change or remove the moments, and with them the order and any gap.", "r²SCAN can give a metal moments that are too large, or that the real one lacks, and can choose the wrong order."], "caution": "Some of these results are doubtful; see the notes after them.", "values": {"formation_energy_eV_per_atom": -1.854, "energy_above_hull_meV_per_atom": 55, "cohesive_energy_eV_per_atom": 4.68, "band_gap_eV": 0.0, "states_at_fermi_level_per_eV_per_atom": 0.3, "unenhanced_sommerfeld_coefficient_mJ_per_K2_per_mol_of_atoms": 0.7, "density_g_per_cm3": 4.98, "volume_Å3_per_atom": 10.37, "magnetic_order": "ferromagnetic", "kind_of_order_is_decided_in_this_method": true, "net_moment_μB_per_formula_unit": 2.0, "dimensions_of_bonding": 3, "is_polar": true, "nearest_neighbours_Å": {"Ru–O": 1.88, "Zn–O": 1.96, "Mg–O": 2.0}, "neighbours": {"Mg1": "6 O (3 at 2.00 and 3 at 2.14 Å) [MgO₆ octahedron, angles 80 to 104°]", "Mg2": "6 O (3 at 2.05 and 3 at 2.12 Å) [MgO₆ octahedron, angles 76 to 103°]", "Zn": "6 O (3 at 1.96 and 3 at 2.29 Å) [ZnO₆ octahedron, uneven bonds, angles 76 to 106°]", "Ru": "6 O (3 at 1.88 and 3 at 1.98 Å) [RuO₆ octahedron, angles 82 to 98°]", "O1": "1 Ru at 1.88 Å, 2 Mg at 2.05 and 2.14 Å and 1 Zn at 2.29 Å", "O2": "1 Zn at 1.96 Å, 1 Ru at 1.98 Å and 2 Mg at 2.00 and 2.12 Å"}, "shortest_distances_of_other_pairs_Å": {"Mg–Ru": 2.79, "Mg–Zn": 2.98, "Zn–Ru": 3.59, "Mg–Mg": 3.71}, "lowest_mixture_of_other_formulas": [{"formula": "MgRu2O6", "space_group": "P4_2/mnm", "share_of_atoms": 0.45, "formation_energy_eV_per_atom": -1.529, "structure_is_from": "OQMD"}, {"formula": "MgO", "space_group": "Fm-3m", "share_of_atoms": 0.3, "formation_energy_eV_per_atom": -2.973, "structure_is_from": "the Materials Project"}, {"formula": "ZnO", "space_group": "P6_3mc", "share_of_atoms": 0.2, "formation_energy_eV_per_atom": -1.636, "structure_is_from": "the Materials Project"}, {"formula": "O2", "space_group": "C2/m", "share_of_atoms": 0.05, "formation_energy_eV_per_atom": -0.028, "structure_is_from": "the Materials Project"}], "energy_above_that_mixture_meV_per_atom": 55}, "structure": {"cell": {"a": 5.114, "c": 13.729}, "sites": [["Mg", "3a", 0, 0, 0], ["Mg", "3a", 0, 0, 0.4965], ["Zn", "3a", 0, 0, 0.2171], ["Ru", "3a", 0, 0, 0.6994], ["O", "9b", 0.0004, 0.3633, 0.4333], ["O", "9b", -0.002, 0.7052, 0.6058]], "relaxed_in": "r²SCAN", "before_relaxation": {"source": "a calculated one from the Alexandria database", "space_group": "R3", "cell": {"a": 5.188, "c": 13.955}, "sites": [["Mg", "3a", 0, 0, 0], ["Mg", "3a", 0, 0, 0.4965], ["Zn", "3a", 0, 0, 0.2194], ["Ru", "3a", 0, 0, 0.6987], ["O", "9b", 0.0014, 0.3619, 0.4321], ["O", "9b", 0.0013, 0.7065, 0.6049]]}}, "notes_on_the_results": {"notes": ["The states at the Fermi level are averaged over about 0.1 eV. Its bands overlap so little that this average may be what gives it most of them, so they and the Sommerfeld coefficient are only rough.", "Through its 6 O, Mg1 shares a face with 1 Zn, edges with 3 Ru, and corners with 6 Mg (Mg–O–Mg 125 to 132°) and 3 Zn. Through its 6 O, Mg2 shares a face with 1 Ru, edges with 3 Zn, and corners with 6 Mg (Mg–O–Mg 125 to 132°) and 3 Ru. Through its 6 O, Zn shares a face with 1 Mg, edges with 3 Mg, and corners with 3 Mg and 6 Ru. Through its 6 O, Ru shares a face with 1 Mg, edges with 3 Mg, and corners with 3 Mg and 6 Zn.", "The Ru ions lie on a symmetry axis and, by a rough count from the net moment, may have their d level partly filled. Uniform strains that split it led to no clearly lower state, but no run started from a Jahn–Teller distortion that alternates from ion to ion. So r²SCAN could have missed a gap that needs such a distortion, or an order of the orbitals or charges.", "It has no gap, as the valence and conduction bands overlap, by at least 0.16 eV."]}, "run_times": {"relaxation_and_ground_state": ["The learned potential PET-MAD, first guess at the structure, which DFT may not use (10 atoms): 13 s on 4 vCPUs (AMD EPYC).", "r²SCAN single point, 6 runs (10 atoms): from 9 s (320 k-points, light settings) to 23 s (392 k-points, spin-polarised, light settings) on 4 vCPUs (AMD EPYC), summing to 87 s.", "r²SCAN single point, 10 runs (spin-polarised): from 15 s (10 atoms, 6×6×6 k-mesh, light settings) to 54 s (40 atoms, 256 k-points) on 16 vCPUs (AMD EPYC), summing to 3.8 min.", "r²SCAN relaxation, 3 runs (spin-polarised): from 18 s (10 atoms, 432 k-points, 6 steps) to 40 s (40 atoms, 121 k-points, 5 steps) on 16 vCPUs (AMD EPYC), summing to 88 s.", "r²SCAN single point with band energies, 5 runs (10 atoms, 1,024 k-points, spin-polarised): from 16 s (bands at 18 k-points) to 42 s (bands at 672 k-points) on 16 vCPUs (AMD EPYC), summing to 2.2 min.", "Together these used 2.1 vCPU-hours."]}}